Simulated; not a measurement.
{"film": "amorphous In–Ga oxide (In:Ga = 3:1)", "defect": "an oxygen vacancy", "method": "Plane-wave PAW DFT in VASP 6.6.1, with the potentials In_d, Ga_d_GW, Zn, O and H, at 450 eV, in a periodic amorphous cell of about 72 metal atoms, made self-consistent at the one k-point (¼, ¼, ¼). Each run begins with a rough one in PBEsol, which in a charged cell gives a BRMIX warning, as it starts from neutral atoms. Every run is a single point at a structure that r²SCAN relaxed in our DFT code, in a cell that a learned potential had quenched. A defect's structure is a minimum from a search about one site. It needn't be the lowest there, nor its charge the stable one. The cell has one defect for about 100 O, and a uniform background cancels any charge. Its O are matched to the perfect film's by the least movement, which also names any vacant site, and a distance from the defect is from the nearest of that site and its H. The O K edge is the absorption of X-rays by one O's 1s electron, in the dipole approximation, as the mean of three polarisations. The cell is made self-consistent, without spin, with a whole 1s electron or half of one taken from that O and from the cell, in the meta-GGA r²SCAN or LAK. With that density held, the empty levels are found at four special k-points. A line's energy is its level, plus the cost in total energy of the whole hole in the same functional, plus one constant for each method, which puts crystalline ZnO's highest peak at 537.6 eV, the median of seven published spectra, which span 1.1 eV. Lines are Gaussians, 1 eV wide at half height, and there are no vibrations or excitations of a second electron. Everything is for 528 to 548 eV. The edge is where the cross-section first reaches 0.25 Mb, the mean energy is weighted by it, and a peak is a maximum that stands out by 3% of the highest. An initial-state shift is the depth of r²SCAN's 1s level with no hole, less the mean in the perfect cell. For that, the levels of the half of the atoms that lie furthest from the defect are aligned with the perfect cell's. The O is the hydroxyl's, or at a vacancy the one within 4 Å whose level the vacancy changes most, up or down. It's compared with the O at the same site of the perfect film. A film's spectrum would be the mean over all its O. The initial-state shifts aren't corrected for the charged defect's periodic images or background. In, Ga and Zn count as bonded to O within 2.65, 2.35 and 2.5 Å, and to H within 2.45, 2.2 and 2.25, and H to O within 1.3.", "film's_making": "The film is modelled by 8 cubic, periodic and stoichiometric cells of 180 atoms, with no surface and no hydrogen of their own. A learned potential cooled each from a melt, at 10 K/ps from 1,900 to 700 K, at no pressure. r²SCAN relaxed the cells to zero pressure, though a cube keeps a shear stress of about 1 GPa, and aged them: it put a vacancy (neutral, and +2) or a proton at each O, or a hydride beside each metal atom, relaxed, undid that and relaxed again, and kept any form that was over 0.04 eV lower with no O–O or metal–metal bond. A wider search can still find lower ones. A sputtered or ALD film isn't made so, and its structure may differ.", "known_errors": "At three sites in r²SCAN with a whole hole, a 3×3×3 mesh in place of the four k-points changed the cross-section by 1% on average, and moved the edge and peaks by at most 0.1 eV, though a faint peak can come or go. No larger cell was tried, and no second code has repeated a spectrum.", "lab_check": "Six measured peaks of crystalline β-Ga₂O₃, In₂O₃ and Mg(OH)₂ were compared with our nearest ones. On the scale that we had fixed beforehand, from the highest peaks of ZnO and MgO, r²SCAN's with a whole hole were 1.0 eV off on average, or 30% of the peaks' spacing, which misses our bar of 15%. That matched different peaks of MgO, so after seeing the spectra we set the scale here on ZnO alone. On it the miss is 0.5 eV (15%) with a whole hole in either functional, which is no fresh test. Half a hole does as well on the oxides, but gives no separate first peak in the hydroxide. The heights weren't checked, and we found no measured spectrum of a film like these or of a defect.", "series": "O K edges: oxygen vacancies in amorphous In–Ga oxide (In:Ga = 3:1)", "cell": {"name": "cell 7, site 162", "atoms_with_no_defect": "In54 Ga18 O108", "side_Å": 13.26, "film's_density_g/cm³": 6.51}, "charge": "+2", "metals_about_the_vacant_site_in_the_perfect_film": "In2Ga", "atoms_within_4_Å_of_the_defect_or_described_below,_by_their_numbers_in_this_cell,_xyz_in_Å": "the vacant site: 0.00 0.00 0.00; O 108: -0.70 1.09 1.09; Ga 58: -1.00 1.70 -0.62; In 48: 1.25 1.01 1.89; O 125: -1.39 0.77 -2.18; In 53: 1.04 -1.53 -1.99; O 72: -0.83 -2.42 -1.47; O 76: 2.54 -0.74 1.49; In 8: -2.47 -1.78 -0.29; O 95: 2.19 0.47 -2.21; O 178: -3.15 0.10 -0.10; O 164: 0.24 3.03 -0.93; In 25: -1.64 0.04 2.77; O 74: 0.57 -3.09 0.88; O 123: 0.39 -0.30 3.25; O 141: 2.69 1.85 0.71; O 103: -2.22 -1.81 1.75; Ga 65: 2.31 -2.56 0.79; O 102: 2.67 -2.26 -0.99; O 130: -2.58 2.78 -0.70", "about_this_form": ["A wider search in r²SCAN has since found a lower form at this site and charge."], "O": "atom 178", "is": "the most changed O within 4 Å", "neighbours_(and_how_many_O_each_metal_has)": "In at 2.02 Å (4 O), In at 2.10 Å (5 O), In at 2.12 Å (6 O)", "from_the_defect_Å": 3.16, "in_the_perfect_film": "In at 2.07 Å (4 O), Ga at 2.11 Å (6 O), In at 2.17 Å (6 O), In at 2.21 Å (5 O)", "moved_from_there_Å": 0.24, "initial-state_shift_in_r²SCAN_eV": -0.32, "of_which_the_change_from_the_perfect_film_eV": -0.73, "absorption_in_the_perfect_film": {"cross-section_in_Mb_at_every_0.5_eV_from_528_eV": {"r²SCAN, whole hole": "0.00 0.00 0.00 0.00 0.00 0.01 0.05 0.15 0.32 0.56 0.80 0.92 0.90 0.78 0.77 0.86 0.89 0.82 0.65 0.60 0.64 0.71 0.74 0.70 0.64 0.60 0.56 0.46 0.35 0.33 0.34 0.36 0.36 0.33 0.31 0.30 0.29 0.28 0.29 0.30 0.32", "r²SCAN, half a hole": "0.00 0.00 0.00 0.00 0.01 0.03 0.09 0.19 0.35 0.57 0.80 0.95 0.88 0.76 0.80 0.92 1.09 1.05 0.82 0.70 0.72 0.83 0.91 0.88 0.85 0.84 0.75 0.57 0.46 0.43 0.44 0.44 0.41 0.38 0.36 0.34 0.32 0.32 0.32 0.34 0.37", "LAK, whole hole": "0.00 0.00 0.00 0.00 0.00 0.02 0.06 0.17 0.35 0.57 0.77 0.87 0.87 0.77 0.78 0.89 0.88 0.74 0.58 0.56 0.61 0.68 0.70 0.66 0.61 0.57 0.54 0.46 0.35 0.33 0.34 0.36 0.35 0.32 0.30 0.29 0.28 0.28 0.28 0.29 0.33"}, "peaks_in_eV_(and_Mb)": {"r²SCAN, whole hole": "533.7 (0.93), 535.9 (0.89), 538.9 (0.74), 543.6 (0.37)", "r²SCAN, half a hole": "533.6 (0.96), 536.2 (1.12), 539.1 (0.91)", "LAK, whole hole": "533.7 (0.88), 535.7 (0.91), 538.8 (0.71), 543.6 (0.36)"}, "edge_eV": {"r²SCAN, whole hole": 531.82, "r²SCAN, half a hole": 531.72, "LAK, whole hole": 531.75}, "mean_energy_eV": {"r²SCAN, whole hole": 538.33, "r²SCAN, half a hole": 538.52, "LAK, whole hole": 538.31}}, "absorption_with_the_defect": {"cross-section_in_Mb_at_every_0.5_eV_from_528_eV": {"r²SCAN, whole hole": "0.00 0.00 0.00 0.01 0.03 0.09 0.21 0.34 0.51 0.70 0.79 0.71 0.56 0.53 0.60 0.70 0.75 0.75 0.72 0.72 0.78 0.80 0.74 0.66 0.58 0.51 0.42 0.34 0.31 0.30 0.32 0.36 0.39 0.39 0.37 0.33 0.32 0.35 0.38 0.38 0.38", "r²SCAN, half a hole": "0.00 0.00 0.00 0.02 0.06 0.14 0.22 0.33 0.55 0.79 0.85 0.70 0.58 0.55 0.62 0.75 0.89 0.90 0.82 0.83 0.88 0.93 0.93 0.87 0.80 0.68 0.54 0.43 0.38 0.38 0.41 0.45 0.46 0.44 0.39 0.36 0.38 0.41 0.42 0.41 0.42", "LAK, whole hole": "0.00 0.00 0.00 0.01 0.04 0.11 0.23 0.36 0.52 0.67 0.73 0.66 0.56 0.56 0.62 0.67 0.70 0.70 0.67 0.68 0.75 0.77 0.72 0.64 0.55 0.50 0.42 0.34 0.31 0.30 0.33 0.36 0.38 0.37 0.35 0.32 0.32 0.35 0.38 0.38 0.38"}, "peaks_in_eV_(and_Mb)": {"r²SCAN, whole hole": "533.0 (0.79), 536.2 (0.75), 538.3 (0.80), 544.2 (0.40)", "r²SCAN, half a hole": "532.8 (0.86), 536.2 (0.92), 538.7 (0.93), 543.8 (0.47)", "LAK, whole hole": "533.0 (0.73), 536.2 (0.70), 538.3 (0.78), 544.1 (0.38)"}, "edge_eV": {"r²SCAN, whole hole": 531.16, "r²SCAN, half a hole": 531.16, "LAK, whole hole": 531.08}, "mean_energy_eV": {"r²SCAN, whole hole": 538.43, "r²SCAN, half a hole": 538.56, "LAK, whole hole": 538.42}}, "change_from_the_perfect_film_eV": {"edge": {"r²SCAN, whole hole": -0.66, "r²SCAN, half a hole": -0.55, "LAK, whole hole": -0.67}, "mean energy": {"r²SCAN, whole hole": 0.11, "r²SCAN, half a hole": 0.04, "LAK, whole hole": 0.11}}, "run_times": ["r²SCAN ground state, with core levels and field gradients, in VASP, 2 runs (179 to 180 atoms): 654 to 1,158 s each on 16 vCPUs (AMD EPYC, Intel Xeon).", "r²SCAN single point with a core hole, and its absorption at that density, in VASP, 2 runs (179 to 180 atoms): 1,815 to 2,316 s each on 16 vCPUs (AMD EPYC, Intel Xeon).", "r²SCAN single point with half a core hole, and its absorption at that density, in VASP, 2 runs (179 to 180 atoms): 2,677 to 3,174 s each on 16 vCPUs (AMD EPYC, Intel Xeon).", "LAK single point with a core hole, and its absorption at that density, in VASP, 2 runs (179 to 180 atoms): 2,039 to 2,745 s each on 16 vCPUs (AMD EPYC, Intel Xeon).", "LAK ground state, with core levels and field gradients, in VASP, 2 runs (179 to 180 atoms): 831 to 892 s each on 16 vCPUs (Intel Xeon)."]}